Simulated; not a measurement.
{"material": "amorphous SiO₂/largely crystalline HfO₂ with an oxide layer of 75% Zr and 25% Sn", "family": "dipole layers between amorphous silica and largely crystalline hafnia", "design": {"dopant": "Zr", "codopant": "Sn", "share": 25}, "added_cations_1e14_per_cm2": {"Sn": 1.81, "Zr": 5.44}, "method": "Learned potentials made this structure. NEP89 quenched the two films, and PET-MAD relaxed them, and then, with every mass set to 25 u, melted the middle of the stack at 5000 K, held it at 3200 K for 4.5 ps, cooled it to 1400 K in 9 ps and then to 100 K, and relaxed it. r²SCAN at 500 eV (PAW, Γ point, dipole correction) then relaxed it for up to 12 steps, towards 0.12 eV/Å. Atoms tagged 0 stayed where the potentials put them, and those tagged 2 moved as one body. The undoped stacks' and crystalline oxides' values were calculated beforehand in the DFT code, with the same PAW files. A threshold shift is the vacuum step of a blank, which is the same stack with a layer of HfO₂, less this stack's.", "check_against_measurements": "This method missed its check: for six elements, differences between mean shifts were 0.32 V off, where 0.25 was allowed and predicting no change gives 0.44. That supports a large change's direction, and not its size. The other quantities are unchecked. No measured shift was compared for Sn. No measured shift was compared for Zr.", "limits": "There is no silicon channel, gate metal or fixed charge, and the layer was put at the interface by hand. The potentials have no explicit long-range electrostatics. PET-MAD's energies favour large dipoles more than r²SCAN's do, so it probably exaggerates differences between layers. The slab's free faces can set its gap. The melt's height is fixed by an assumed volume for each oxide, which the added thickness mostly repeats.", "note": "This is one small glass. Its step scatters from glass to glass by 0.6 to 1.2 V, depending on the layer, so only the mean of many is a prediction. A state's shares are as the DFT code divides it among the atoms, and another division would give other shares.", "zero_of_the_shifts": "The blank only adds HfO₂ to HfO₂, which should shift nothing, yet its vacuum step lies 0.26 ± 0.05 V from that of the stack with no layer, for an unknown cause. So the zero of these shifts is unsure by about that much, and those from the blank were mostly more negative than the measured ones. This layer's mean shift is negative from the blank and positive from the stack with no layer, so the calculation doesn't show which way it moves a threshold.", "threshold_shift_of_all_cells_V": {"mean": -0.15, "standard_error": 0.069, "cells": 124, "mean_from_the_stack_with_no_layer": 0.107}, "r2SCAN": {"vacuum_step_hafnia_less_silica_eV": -1.214, "slab_gap_eV": 2.041, "highest_filled_state_shares": {"O": 0.93, "Si": 0.01, "Hf": 0.02, "Zr": 0.03, "Sn": 0.0}, "lowest_empty_state_shares": {"O": 0.51, "Si": 0.04, "Hf": 0.0, "Zr": 0.03, "Sn": 0.42}, "threshold_shift_V": -0.73, "largest_force_left_eV_per_angstrom": 0.093, "dopants": {"Sn": {"effective_coordination_number": 4.12, "oxygen_bond_angstrom": 1.989, "share_of_its_oxygens_on_Si": 0.56, "share_of_its_oxygens_on_Hf": 0.22}, "Zr": {"effective_coordination_number": 4.74, "oxygen_bond_angstrom": 2.055, "share_of_its_oxygens_on_Si": 0.44, "share_of_its_oxygens_on_Hf": 0.4}}, "Si_O_Si_bridges": 40, "oxygens_on_one_Si": 16, "O_O_bonds": 0}, "structure_from_the_learned_potentials": {"cell_angstrom": [10.5, 10.5, 29.0], "elements": "O O O O O Si Si O Si Si Si Si O O O O O O Si O O O Si O Si Si O Si Si O O O O O O Si O O O O Si O O O O Si Si Si O O O Si Si Si O O O O O O O Si O O O Si O O Si Si O O Hf Hf O Hf Hf O Hf O O O O O Hf O O O O Hf O O Hf Hf Hf Hf Hf O Hf O O Hf Hf O O O O O O O O Hf O O Hf O Hf O O O O O Hf O O Hf O O O O O Hf O O O O Hf O Hf O O O Hf O O O O O O Zr Zr O Zr Sn O O Sn O O Zr O O Zr O O O Zr O", "tags": "111000101010110100111100010011000101110011101011010100111101110001110000212121122211121111122121111122212111222222222221211111122122211121121222111111111111111111111111", "positions_angstrom": [[9.058, 10.336, 10.393], [1.657, 7.527, 10.042], [0.131, 1.65, 11.813], [3.056, 2.138, 5.152], [9.836, 2.84, 7.445], [6.588, 8.017, 8.402], [9.297, 5.708, 11.972], [6.633, 6.939, 7.198], [2.933, 8.219, 9.267], [5.746, 5.693, 6.71], [3.29, 4.383, 15.027], [9.728, 3.36, 5.891], [10.111, 8.277, 8.972], [5.368, 1.685, 12.044], [7.892, 8.933, 8.247], [2.894, 1.912, 11.05], [4.562, 0.267, 6.32], [6.863, 2.815, 7.385], [5.377, 8.111, 11.131], [10.176, 2.21, 17.775], [6.573, 3.305, 13.776], [6.435, 7.632, 9.966], [1.737, 2.535, 5.986], [1.404, 1.349, 7.062], [3.181, 6.99, 6.565], [0.296, 6.862, 9.432], [0.522, 5.616, 8.394], [4.098, 9.515, 7.186], [9.228, 0.79, 11.752], [2.841, 5.314, 16.293], [2.936, 9.624, 8.338], [5.341, 8.984, 8.076], [10.031, 4.957, 6.016], [1.496, 10.032, 11.342], [1.696, 6.51, 6.164], [1.433, 1.156, 10.929], [3.966, 8.429, 10.446], [0.304, 5.673, 15.037], [3.284, 7.019, 8.2], [5.412, 4.876, 8.071], [4.421, 2.611, 11.097], [0.822, 1.47, 9.456], [5.242, 6.924, 12.172], [1.871, 3.975, 6.755], [4.526, 4.087, 11.722], [6.883, 3.196, 5.79], [0.436, 4.251, 14.274], [9.489, 2.096, 16.254], [3.531, 8.483, 6.064], [9.046, 8.341, 15.838], [0.426, 2.668, 5.03], [5.561, 9.885, 13.513], [5.512, 3.273, 8.185], [0.095, 1.511, 8.018], [10.018, 6.06, 10.578], [7.756, 5.333, 11.775], [2.023, 4.04, 14.03], [10.044, 4.552, 12.896], [6.562, 4.777, 5.661], [5.743, 9.463, 11.954], [9.322, 10.16, 12.92], [9.159, 9.617, 8.918], [9.449, 0.382, 7.92], [4.343, 6.039, 5.985], [8.344, 2.953, 5.183], [6.692, 1.898, 12.963], [5.237, 2.7, 9.67], [6.163, 7.934, 16.744], [0.892, 5.282, 6.856], [4.426, 1.811, 5.943], [4.299, 2.592, 7.366], [5.72, 2.302, 5.095], [7.452, 1.857, 23.54], [0.38, 3.113, 19.769], [2.199, 0.714, 23.959], [0.567, 8.193, 19.712], [3.951, 1.864, 23.539], [5.825, 9.494, 20.258], [9.178, 0.378, 18.58], [2.196, 5.967, 23.967], [0.448, 3.117, 21.96], [9.199, 8.407, 23.908], [5.675, 6.975, 20.187], [2.203, 0.172, 16.492], [3.854, 2.9, 19.846], [5.703, 0.713, 23.962], [3.924, 4.299, 18.498], [3.123, 8.164, 15.906], [9.192, 0.467, 16.36], [7.425, 2.796, 19.917], [2.206, 9.525, 20.285], [0.446, 5.642, 22.152], [3.946, 7.117, 23.537], [2.379, 0.223, 18.584], [9.199, 9.775, 22.43], [5.713, 5.467, 18.734], [7.512, 8.128, 19.827], [5.7, 4.209, 20.357], [9.01, 5.419, 18.496], [9.452, 7.011, 19.744], [9.196, 5.965, 23.97], [0.448, 1.86, 23.54], [5.7, 9.778, 22.434], [5.574, 1.734, 20.104], [5.698, 5.969, 23.966], [2.148, 4.252, 20.297], [7.419, 1.405, 18.464], [0.521, 9.773, 18.273], [7.451, 0.392, 22.142], [5.698, 3.156, 23.914], [9.199, 3.152, 23.922], [2.198, 9.781, 22.43], [2.195, 8.408, 23.903], [0.448, 8.368, 21.95], [7.449, 7.114, 23.539], [0.448, 0.395, 22.144], [9.198, 4.524, 22.447], [7.458, 3.115, 21.961], [5.695, 8.41, 23.909], [5.666, 5.153, 16.661], [3.949, 8.369, 21.951], [7.38, 4.119, 18.417], [2.297, 5.6, 18.323], [9.318, 1.736, 20.108], [8.703, 5.351, 16.479], [5.704, 0.311, 18.652], [0.465, 4.67, 18.379], [7.453, 8.364, 21.952], [3.948, 5.642, 22.154], [3.982, 1.519, 18.109], [3.952, 0.395, 22.146], [5.698, 4.53, 22.444], [2.2, 3.155, 23.914], [7.572, 9.475, 18.219], [9.149, 4.271, 20.274], [1.054, 7.327, 17.726], [0.447, 7.116, 23.536], [4.163, 0.01, 14.064], [4.01, 8.058, 19.85], [9.197, 0.709, 23.96], [9.225, 9.499, 20.233], [7.45, 5.641, 22.153], [2.196, 4.528, 22.443], [3.95, 3.117, 21.957], [6.041, 8.662, 14.454], [8.02, 1.818, 12.016], [7.264, 5.82, 14.361], [6.702, 0.548, 13.892], [7.404, 6.639, 18.502], [4.666, 6.94, 15.952], [9.094, 6.652, 14.925], [3.995, 9.509, 18.452], [3.97, 0.984, 15.811], [7.114, 4.276, 15.688], [4.124, 6.795, 18.114], [10.366, 2.932, 15.116], [0.296, 8.93, 12.559], [5.73, 0.292, 16.534], [9.564, 7.185, 12.784], [1.317, 8.735, 16.229], [3.894, 2.908, 15.404], [2.248, 6.963, 19.933], [5.912, 5.185, 12.707], [0.987, 8.567, 14.293], [7.959, 2.591, 16.048], [4.438, 5.366, 14.34], [7.248, 9.391, 16.038], [1.995, 1.799, 19.735]]}, "structure_after_r2SCAN": {"cell_angstrom": [10.5, 10.5, 29.0], "elements": "O O O O O Si Si O Si Si Si Si O O O O O O Si O O O Si O Si Si O Si Si O O O O O O Si O O O O Si O O O O Si Si Si O O O Si Si Si O O O O O O O Si O O O Si O O Si Si O O Hf Hf O Hf Hf O Hf O O O O O Hf O O O O Hf O O Hf Hf Hf Hf Hf O Hf O O Hf Hf O O O O O O O O Hf O O Hf O Hf O O O O O Hf O O Hf O O O O O Hf O O O O Hf O Hf O O O Hf O O O O O O Zr Zr O Zr Sn O O Sn O O Zr O O Zr O O O Zr O", "tags": "111000101010110100111100010011000101110011101011010100111101110001110000212121122211121111122121111122212111222222222221211111122122211121121222111111111111111111111111", "positions_angstrom": [[9.099, 10.314, 10.381], [1.664, 7.553, 10.04], [0.175, 1.64, 11.811], [3.056, 2.138, 5.152], [9.836, 2.84, 7.445], [6.588, 8.017, 8.402], [9.38, 5.708, 11.975], [6.633, 6.939, 7.198], [2.951, 8.222, 9.272], [5.746, 5.693, 6.71], [3.438, 4.356, 15.003], [9.728, 3.36, 5.891], [10.124, 8.267, 8.932], [5.416, 1.678, 12.037], [7.892, 8.933, 8.247], [2.93, 1.934, 11.04], [4.562, 0.267, 6.32], [6.863, 2.815, 7.385], [5.414, 8.088, 11.129], [10.365, 2.198, 17.724], [6.675, 3.289, 13.751], [6.444, 7.596, 9.95], [1.737, 2.535, 5.986], [1.404, 1.349, 7.062], [3.181, 6.99, 6.565], [0.317, 6.869, 9.42], [0.522, 5.616, 8.394], [4.098, 9.515, 7.186], [9.278, 0.771, 11.732], [2.998, 5.248, 16.29], [2.936, 9.624, 8.338], [5.341, 8.984, 8.076], [10.031, 4.957, 6.016], [1.561, 10.046, 11.324], [1.696, 6.51, 6.164], [1.473, 1.166, 10.915], [3.992, 8.402, 10.455], [0.482, 5.684, 15.019], [3.284, 7.019, 8.2], [5.412, 4.876, 8.071], [4.465, 2.612, 11.102], [0.831, 1.486, 9.453], [5.309, 6.912, 12.184], [1.871, 3.975, 6.755], [4.614, 4.083, 11.735], [6.883, 3.196, 5.79], [0.596, 4.261, 14.254], [9.682, 2.075, 16.206], [3.531, 8.483, 6.064], [9.209, 8.286, 15.87], [0.426, 2.668, 5.03], [5.706, 9.842, 13.492], [5.512, 3.273, 8.185], [0.095, 1.511, 8.018], [10.07, 6.062, 10.575], [7.845, 5.32, 11.766], [2.181, 4.051, 13.983], [10.158, 4.577, 12.903], [6.562, 4.777, 5.661], [5.832, 9.442, 11.92], [9.385, 10.138, 12.896], [9.171, 9.607, 8.905], [9.449, 0.382, 7.92], [4.343, 6.039, 5.985], [8.344, 2.953, 5.183], [6.76, 1.89, 12.926], [5.263, 2.699, 9.668], [6.294, 7.922, 16.728], [0.892, 5.282, 6.856], [4.426, 1.811, 5.943], [4.299, 2.592, 7.366], [5.72, 2.302, 5.095], [7.663, 1.838, 23.498], [0.578, 3.092, 19.734], [2.41, 0.695, 23.917], [0.763, 8.175, 19.686], [4.163, 1.845, 23.497], [6.029, 9.482, 20.214], [9.372, 0.362, 18.53], [2.407, 5.948, 23.925], [0.66, 3.098, 21.919], [9.41, 8.388, 23.866], [5.874, 6.967, 20.138], [2.393, 0.135, 16.464], [4.058, 2.878, 19.807], [5.915, 0.694, 23.92], [4.14, 4.283, 18.476], [3.238, 8.093, 15.87], [9.401, 0.445, 16.31], [7.63, 2.786, 19.874], [2.409, 9.514, 20.242], [0.658, 5.624, 22.11], [4.158, 7.098, 23.495], [2.57, 0.206, 18.552], [9.411, 9.756, 22.388], [5.921, 5.459, 18.702], [7.717, 8.115, 19.786], [5.923, 4.197, 20.314], [9.221, 5.411, 18.465], [9.653, 6.995, 19.725], [9.408, 5.946, 23.928], [0.66, 1.841, 23.498], [5.912, 9.759, 22.392], [5.774, 1.722, 20.061], [5.91, 5.95, 23.924], [2.356, 4.242, 20.249], [7.619, 1.394, 18.425], [0.715, 9.754, 18.231], [7.663, 0.373, 22.1], [5.91, 3.137, 23.872], [9.411, 3.133, 23.88], [2.41, 9.762, 22.389], [2.407, 8.39, 23.861], [0.659, 8.35, 21.908], [7.661, 7.095, 23.497], [0.659, 0.376, 22.102], [9.41, 4.505, 22.405], [7.67, 3.096, 21.919], [5.906, 8.391, 23.867], [5.854, 5.132, 16.632], [4.161, 8.35, 21.909], [7.586, 4.105, 18.364], [2.493, 5.568, 18.328], [9.529, 1.718, 20.058], [8.894, 5.309, 16.442], [5.903, 0.3, 18.616], [0.663, 4.646, 18.35], [7.665, 8.345, 21.91], [4.159, 5.623, 22.112], [4.173, 1.496, 18.069], [4.164, 0.376, 22.104], [5.91, 4.511, 22.402], [2.412, 3.136, 23.872], [7.761, 9.458, 18.176], [9.345, 4.258, 20.227], [1.225, 7.304, 17.721], [0.658, 7.097, 23.494], [4.309, -0.071, 14.077], [4.206, 8.047, 19.811], [9.409, 0.69, 23.918], [9.423, 9.488, 20.184], [7.662, 5.622, 22.111], [2.407, 4.509, 22.401], [4.162, 3.098, 21.915], [6.26, 8.629, 14.403], [8.067, 1.804, 11.955], [7.42, 5.789, 14.35], [6.809, 0.543, 13.845], [7.616, 6.629, 18.465], [4.803, 6.912, 15.945], [9.256, 6.634, 14.899], [4.19, 9.496, 18.409], [4.145, 0.96, 15.792], [7.301, 4.257, 15.677], [4.298, 6.772, 18.088], [10.564, 2.924, 15.079], [0.378, 8.93, 12.547], [5.919, 0.274, 16.496], [9.652, 7.188, 12.776], [1.448, 8.72, 16.218], [4.056, 2.881, 15.343], [2.446, 6.949, 19.92], [6.017, 5.177, 12.712], [1.074, 8.576, 14.274], [8.154, 2.569, 15.968], [4.577, 5.36, 14.337], [7.41, 9.35, 16.021], [2.192, 1.793, 19.685]]}, "run_times": ["melt and quench of 2 cells with the learned potential PET-MAD, 64 runs (168 atoms): 4,384 to 7,392 s each on 4 vCPUs (AMD EPYC).", "r²SCAN relaxation, 128 runs (168 atoms): 112 to 1,447 s each on 16 vCPUs (AMD EPYC, Intel Xeon).", "HSE06 single point, 4 runs (168 atoms): 461 to 690 s each on 16 vCPUs (AMD EPYC, Intel Xeon)."]}